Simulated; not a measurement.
{"formula": "Mn2GaAl", "space_group": "Pmmm", "property": "phonon spectrum", "method": {"name": "harmonic phonons by finite displacements in r²SCAN", "program": "The DFT code for the forces and phonopy 4.13 for the interpolation, with our own scripts for the force constants and sums", "known_error": "In our tests on crystals that r²SCAN makes magnetic metals, the highest optical frequency at Γ, without any longitudinal shift, was typically 4% from the measured one and at worst 19% (12 crystals), but it gave a stable ferromagnet (hcp Co) a large imaginary mode in two programs."}, "notes": ["The force constants are from frozen waves at 15 distinct wavevectors, on a superlattice that is at least 11 Å across.", "The electrons are smeared by 0.15 eV, which weakens any anomaly that comes from the Fermi surface.", "The sums over the modes are given whether or not the crystal survives to each temperature, and leave out anharmonicity, thermal expansion, the electrons' part and the spins' part.", "The k-points can move a metal's low modes far: in our tests a denser mesh raised one by half in one metal, and made a large imaginary one real in another.", "An instability that the Fermi surface causes between the calculated wavevectors could be missed, as could a weak one to a uniform strain.", "The Debye temperature is that of a Debye spectrum with the same mean frequency, and can lie far from the usual one, which rests on the sound waves.", "The dispersion's lines are in the reciprocal axes of the conventional cell, and run from Γ up to the wave that doubles the primitive cell. A point with * is interpolated, which is least sure for the lowest branches, and can make a real mode imaginary.", "Wavevectors q are in the reciprocal axes of the conventional cell.", "The remaining notes are on the crystal's structure and ground state.", "r²SCAN can give a metal moments that are too large, or that the real one lacks, and can choose the wrong order.", "r²SCAN's large moments on Mn made several metals' volumes over 5% too large in our tests."], "structure": {"cell": {"a": 2.784, "b": 3.63, "c": 5.54}, "sites": [["Mn", "2q", 0, 0, 0.2501], ["Ga", "1f", 0.5, 0.5, 0], ["Al", "1h", 0.5, 0.5, 0.5]], "relaxed_in": "r²SCAN", "starting_structure": "a calculated one from the Alexandria database"}, "values": {"has_imaginary_modes": false, "highest_frequency_cm-1": 358, "optical_frequencies_at_gamma_cm-1": [146, 156, 195, 196, 200, 242, 264, 297, 306], "frequencies_at_zone_boundary_cm-1": {"q = (0, 0, 1/2)": [89, 98, 111, 123, 147, 176, 177, 219, 223, 260, 297, 308], "q = (1/2, 1/2, 1/2)": [122, 144, 156, 170, 193, 201, 206, 229, 248, 287, 307, 358], "q = (0, 1/2, 1/2)": [123, 130, 132, 134, 145, 160, 161, 221, 230, 240, 296, 311], "q = (0, 1/2, 0)": [124, 132, 145, 157, 157, 167, 168, 185, 210, 238, 306, 316], "q = (1/2, 1/2, 0)": [124, 143, 156, 166, 168, 215, 222, 230, 235, 302, 309, 356], "q = (1/2, 0, 0)": [147, 151, 167, 178, 197, 214, 235, 238, 240, 287, 310, 346], "q = (1/2, 0, 1/2)": [161, 164, 167, 197, 213, 214, 215, 229, 245, 288, 308, 352]}, "dispersion_cm-1": {"(ζ, 0, 0)": {"ζ = 0": [0, 0, 0, 146, 156, 195, 196, 200, 242, 264, 297, 306], "ζ = 1/8*": [44, 61, 83, 158, 166, 194, 199, 200, 238, 279, 299, 305], "ζ = 1/4*": [87, 114, 144, 171, 192, 195, 202, 213, 238, 299, 304, 308], "ζ = 3/8*": [123, 152, 166, 171, 196, 211, 223, 228, 240, 291, 308, 335], "ζ = 1/2": [147, 151, 167, 178, 197, 214, 235, 238, 240, 287, 310, 346]}, "(0, ζ, 0)": {"ζ = 0": [0, 0, 0, 146, 156, 195, 196, 200, 242, 264, 297, 306], "ζ = 1/8*": [47, 47, 54, 151, 157, 178, 188, 206, 241, 261, 299, 306], "ζ = 1/4": [88, 90, 103, 154, 158, 159, 173, 202, 240, 253, 305, 306], "ζ = 3/8*": [119, 124, 138, 140, 158, 166, 166, 187, 228, 244, 305, 313], "ζ = 1/2": [124, 132, 145, 157, 157, 167, 168, 185, 210, 238, 306, 316]}, "(0, 0, ζ)": {"ζ = 0": [0, 0, 0, 146, 156, 195, 196, 200, 242, 264, 297, 306], "ζ = 1/8*": [26, 31, 45, 139, 162, 180, 200, 207, 238, 263, 297, 307], "ζ = 1/4*": [50, 61, 88, 126, 162, 170, 198, 216, 229, 262, 297, 307], "ζ = 3/8*": [73, 90, 112, 125, 141, 175, 189, 221, 222, 261, 297, 307], "ζ = 1/2": [89, 98, 111, 123, 147, 176, 177, 219, 223, 260, 297, 308]}}, "density_of_states": {"bin_width_cm-1": 20, "percent_of_modes": [0, 0, 1, 1, 2, 5, 8, 11, 13, 11, 12, 10, 2, 2, 6, 13, 1, 2]}, "mean_frequency_cm-1": 206, "mean_frequency_by_element_cm-1": {"Mn": 190, "Ga": 162, "Al": 280}, "debye_temperature_of_the_mean_frequency_K": 394, "widest_gap_cm-1": 0, "zero_point_energy_meV_per_atom": 38.2, "vibrational_free_energy_meV_per_atom": {"50 K": 38, "100 K": 36, "200 K": 22, "298 K": -2, "600 K": -117, "1000 K": -330}, "vibrational_entropy_J_per_K_mol_atoms": {"50 K": 1.4, "100 K": 7.1, "200 K": 19.0, "298 K": 27.7, "600 K": 44.4, "1000 K": 56.9}, "isochoric_heat_capacity_J_per_K_mol_atoms": {"50 K": 4.0, "100 K": 13.0, "200 K": 20.6, "298 K": 22.8, "600 K": 24.4, "1000 K": 24.7}, "isochoric_specific_heat_at_298_K_J_per_g_K": 0.442, "mean_on_site_force_constant_N_per_m": {"Mn": 126, "Ga": 116, "Al": 130}, "rms_displacement_along_one_axis_at_298_K_Å": {"Mn": 0.074, "Ga": 0.074, "Al": 0.074}, "rms_displacement_along_one_axis_at_0_K_Å": {"Mn": 0.042, "Ga": 0.04, "Al": 0.049}, "rms_displacement_by_axis_at_298_K_Å": {"Mn": {"a": 0.071, "b": 0.078, "c": 0.071}, "Ga": {"a": 0.075, "b": 0.075, "c": 0.073}, "Al": {"a": 0.071, "b": 0.078, "c": 0.074}}}, "ground_state": {"method": "r²SCAN", "program": "dft", "energy_above_hull_meV_per_atom": 0, "magnetic_order": "antiferromagnetic"}, "notes_on_the_results": {"notes": ["The zone's boundary is listed only where a wave doubles the cell. The softest mode there has 63% of its kinetic energy on Ga and 37% on Mn, and moves the atoms mostly along a. Ga moves furthest.", "The spectrum has no gap wider than 6 cm⁻¹.", "The forces are those of its calculated antiferromagnetic order at 0 K.", "The remaining notes are on the crystal's structure and ground state.", "The crystal's relaxation began in space group P4/mmm with 4 atoms in the primitive cell, and didn't keep that symmetry."]}, "run_times": {"this_property": ["r²SCAN single point, 47 runs (spin-polarised): from 18 s (8 atoms, 1,344 k-points) to 12 min (32 atoms, 336 k-points) on 16 vCPUs, summing to 2.2 h.", "phonopy, phonon spectrum and thermal properties from given force constants (4 atoms): 2 s on 4 vCPUs (AMD EPYC).", "phonopy, phonon density of states from given force constants (4 atoms): 2 s on 4 vCPUs (AMD EPYC).", "phonopy, phonon dispersion from given force constants (4 atoms): 2 s on 4 vCPUs (AMD EPYC).", "Together these used 36 vCPU-hours."]}}